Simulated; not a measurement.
{"defect": "interstitial O", "place": "0.3 Å into the Si₀.₇₅Ge₀.₂₅ from interface 1, strained Si₀.₇₅Ge₀.₂₅(110) under SiO₂", "stack": "SiO₂ on strained Si₀.₇₅Ge₀.₂₅(110)", "series": ["interstitial O in a stack of SiO₂ on strained Si₀.₇₅Ge₀.₂₅(110), by its depth at interface 1, strained Si₀.₇₅Ge₀.₂₅(110) under SiO₂"], "model": "The clean cell has 231 atoms and is 10.9 × 11.5 Å in the plane. It repeats 19 Å of Si₀.₇₅Ge₀.₂₅ and 12 Å of amorphous SiO₂, with no vacuum. In the plane the Si₀.₇₅Ge₀.₂₅ has r²SCAN's lattice constant of Si (a = 5.444 Å). The alloy has its share of Ge in each plane, at random, but its atoms that bond to the film's anions are all Si, and so are those that bear H. Its band edges are those of a 16-atom cell, which in r²SCAN lay within 0.06 eV (about 10% of the gap) of the mean of six random 64-atom ones. The film is one small, fully bonded network of about 2.3 g/cm³, which stands in for the glass. The channel's atoms with one, two and three bonds to O number 10, 1 and 0 at interface 1, and 10, 0 and 0 at interface 2. The cell has the bonds of a model of SiO₂ on Si(110). That is one of 48 networks that were annealed by switching bonds under a model of springs, with six H atoms on chosen sorts of site. The learned potential PET-MAD relaxed the lowest, and r²SCAN chose among eight for a low energy, a clean gap, a small field in the channel and a usual density. The cell was aged until 47 anneals and pushes with PET-MAD proposed nothing that r²SCAN put 0.01 eV lower. r²SCAN then relaxed its atoms and its period. A real interface has many local structures, and this is only one.", "method": "Plane-wave PAW DFT in our DFT code, with waves that fade out about a cutoff of 510 eV and end at 561, the one k-point (¼, ¼, ¼) and 0.01 eV of Gaussian smearing. The meta-GGA r²SCAN and the screened hybrid HSE06 each relaxed all the atoms, at a fixed lattice. The learned potential PET-MAD, which knows no charge, relaxed 120 starts near this site and proposed 11 forms. Rough neutral single points, and then the relaxed states' orbitals, suggested which charges could be stable with the Fermi level between about -1.6 and 2.5 eV on HSE06's scale below. No charge past ±4 was tried, nor past ±2 in a cell that differs from the clean one only by an O atom or an added H. r²SCAN relaxed the likeliest forms, and some that were built by rule, with the charge +1, 0, −1 or −2. In each charge that it held, it also relaxed any new form among the lowest two that another learned potential found from those forms and 32 or more distortions. That search had two rounds, whose starts and forms are counted together, repeats included. The second had more and other distortions, and handed up to twice as many forms to r²SCAN. HSE06 relaxed the lowest of them and further starts, with the charge +1, 0 or −2. Each charge's lowest state was then solved again, in every functional, with a free spin and a search for lower electronic states. A charge counts only if it stays at the defect. Its periodic images are removed by this study's own solution of Komsa and Pasquarello's model, with a Gaussian charge and a fitted dipole between layers of calculated permittivity, lined up at the far atoms. As a check, HSE06 relaxed each state again in a cell of twice the area, without that search. A layer's band edges are calculated apart, in the same functional on a k-mesh, and lined up by the potential at its inner atoms. They are the bulk material's, and lack a thin layer's confinement, though a monolayer's are those of the lone sheet. A crystal's have r²SCAN's shift from spin–orbit coupling, which nothing else has, and a glass's lie in the tails of its bands. No energy has vibrations or temperature.", "known_errors": "Against 10 measured levels of dangling bonds at Si and SiC under SiO₂, HSE06 was 0.58 eV off on average (28% of the gap). That failed our check, as it did no better between like cases than predicting no change. On Si its +1/0 levels were on average 0.31 eV too low (28%), and its 0/−1 levels 0.13 eV too high (12%). On SiC those of a C adatom over a second-layer C, which may not be the measured centre, were 2.01 eV too high (62%). Against 46 measured levels of main-group defects in bulk crystals, placed in the middle of such stacks' channels, HSE06 gave a value for 43, and was 0.13 eV off on average (7% of the gap). That missed our marks, but beat predicting no change between like cases. Against 24 measured levels of transition metals placed likewise, HSE06 was 0.18 eV off on average (13% of the gap). That passed our check. Against 9 measured levels in insulators, which are less surely assigned, HSE06 gave a value for 7, and was 0.54 eV off on average (8% of the insulator's calculated gap), mostly too low. That missed our marks, but beat predicting no change between like cases. Against 36 measured valence offsets at insulators, HSE06 was 0.73 eV off on average (36% of their size), mostly too low. That missed our marks, but beat predicting no change between like cases. HSE06's isotropic hyperfine couplings were a median of 22% from 9 measured ones. That missed our marks, but beat predicting no change between like cases. A 4×4 k-mesh moved r²SCAN's formation energies of seven defects by up to 0.03 eV (about 1%) in a stack on Si that is 12 Å wide, and a Si vacancy's by 0.18 eV (about 5%) in one of 11 Å. The search for forms had one round unless the method says two, and it can miss a lower one, above all in a glass. After one round, a harder search put some charge over 0.1 eV lower in r²SCAN in 18 of 70 random defects, by 0.55 eV on average (19% of those formation energies) and up to 1.3. After two, a third round did so in 8 of 50 others, by 0.47 eV on average (23% of those formation energies) and up to 1.0. A state with fewer than two unpaired electrons had our DFT code's light search for lower electronic states, and its standard one lowered none of 180 such states. In 139 defects, VASP's r²SCAN levels on the same structures differed by 0.02 eV on average (0.8% of the first layer's HSE06 gap).", "notes": ["None of the other charges that were tried gave HSE06 a deep level in that range. This cell can't show a shallow level."], "conventions": "Edges, levels and orbitals count from each functional's own valence edge of Si₀.₇₅Ge₀.₂₅, where that layer comes nearest to the defect. A formation energy has the Fermi level there, and exchanges atoms with O₂ molecules. Atoms keep their numbers in the clean stack. The near atoms' places count from the defect's centre, with z across the layers. Each is at its periodic image nearest that, so a bond may cross the cell's edge. An IAO charge is an atom's charge in our DFT code's intrinsic atomic orbitals.", "band_edges_eV": {"HSE06": {"Si₀.₇₅Ge₀.₂₅": {"valence": 0.0, "conduction": 0.9}, "amorphous SiO₂": {"valence": -3.81, "conduction": 3.66}}, "HISS": {"Si₀.₇₅Ge₀.₂₅": {"valence": 0.0, "conduction": 1.16}, "amorphous SiO₂": {"valence": -4.31, "conduction": 4.23}}, "TASK": {"Si₀.₇₅Ge₀.₂₅": {"valence": 0.0, "conduction": 0.82}, "amorphous SiO₂": {"valence": -3.56, "conduction": 4.94}}, "r²SCAN": {"Si₀.₇₅Ge₀.₂₅": {"valence": 0.0, "conduction": 0.55}, "amorphous SiO₂": {"valence": -3.2, "conduction": 3.16}}, "G₀W₀ from HSE06, in the bulk crystal, on HSE06's scale, with no like correction to the defect's levels": {"known_error": "G₀W₀'s edges aren't shown to be better than the hybrids'. It has no vertex terms or vibrations, its gap of Si is 1.41 eV, or 26% over the 1.12 measured at room temperature, and a start from r²SCAN made seven crystals' gaps 6 to 15% narrower.", "Si₀.₇₅Ge₀.₂₅": {"valence": -0.55, "conduction": 0.61}}}, "lowest held charges as the Fermi level rises through the gap of Si₀.₇₅Ge₀.₂₅": {"HSE06": ["0"], "HISS": ["0"], "TASK": ["0"], "r²SCAN": ["0"]}, "charge_states": [{"charge": "0", "formation_energy_eV": {"HSE06": -3.87, "HISS": -4.19, "r²SCAN": -4.08}, "in_HSE06": {"net_spin_moment_mu_B": 0, "atoms": [{"atom": "O232", "bonds_angstrom": {"Si112": 1.614, "Si109": 1.625}, "bond_angles_degrees": [135.9], "iao_charge": -0.89}, {"atom": "Si109", "bonds_angstrom": {"O197": 1.615, "O232": 1.625, "Si118": 2.308, "Si100": 2.351}, "bond_angles_degrees": [101.9, 103.3, 107.2, 109.6, 115.6, 118.1], "iao_charge": 1.03, "iao_charge_in_the_clean_stack": 0.52}, {"atom": "Si112", "bonds_angstrom": {"O232": 1.614, "O161": 1.619, "Si119": 2.314, "Ge101": 2.378}, "bond_angles_degrees": [100.7, 105.9, 107.2, 108.9, 116.4, 116.4], "iao_charge": 1.05, "iao_charge_in_the_clean_stack": 0.53}], "new_bonds_angstrom": {"Si109–O232": 1.62, "Si112–O232": 1.61}, "broken_bonds_angstrom": {"Si109–Si112": 3.0}, "largest_move_of_a_host_atom_angstrom": {"within 5 Å": 0.48, "beyond": 0.76}, "included_correction_for_periodic_images_eV": 0.0, "near_atoms_angstrom": {"O232": [0.0, 0.0, 0.0], "Si112": [-0.68, 1.31, -0.65], "Si109": [0.87, -1.26, -0.55], "O197": [1.84, -1.61, 0.69], "O161": [-1.82, 1.78, 0.4], "Si118": [-0.72, -2.92, -0.67], "O193": [-1.58, -2.69, 0.72], "Si119": [0.9, 3.0, -0.75], "Ge101": [-2.0, 0.97, -2.6], "Si100": [2.16, -0.94, -2.5], "O177": [-2.02, -0.92, 2.69], "O186": [1.8, 3.03, 0.64], "Si155": [-2.67, -1.93, 1.62], "O170": [-3.65, -1.04, 0.69], "Si154": [2.72, -2.33, 1.82], "Si137": [-2.33, 3.14, 1.11], "H121": [3.96, 0.9, 0.58]}}, "change of HSE06's formation energy in a cell of twice the area, eV": -0.06, "higher_forms_without_the_electronic_search": {"r²SCAN": [{"eV_higher": 0.62, "net_spin_moment_mu_B": 0, "new_bonds_angstrom": {"Si100–O197": 1.63, "Si109–O232": 1.63, "Si154–O232": 1.62}, "broken_bonds_angstrom": {"Si100–Si109": 3.19, "Si154–O197": 3.66}}, {"eV_higher": 1.48, "net_spin_moment_mu_B": 0, "new_bonds_angstrom": {"Si107–Si113": 2.5, "Si118–O232": 1.66, "Si122–O232": 1.64}, "broken_bonds_angstrom": {"Si107–Si118": 3.38, "Si113–Si122": 4.01}}]}}], "to_add_to_HSE06's_formation_energies_eV": {"with O from amorphous SiO₂ that is in equilibrium with the element Si": 4.29}, "HSE06's levels beyond that range, without the electronic search, eV": {"0/−2": 2.78}, "charges_tried_and_not_held": {"HSE06": {"+1": "a hole lay in the stack's own filled states, wholly or in part"}, "r²SCAN": {"+1": "a hole lay in the stack's own filled states, wholly or in part", "−1": "an electron lay in the stack's own empty states, wholly or in part"}}, "agreement_of_the_functionals": {"formation_energies_of_one_sign": "1 of 1"}, "run_times": ["r²SCAN relaxation in our DFT code, 16 runs (231 to 232 atoms): 51 to 500 s each on 16 vCPUs (AMD EPYC, Intel Xeon).", "search of the defect's forms with the learned potential PET-MAD, 2 runs (232 atoms): 757 to 1,155 s each on 16 vCPUs (AMD EPYC).", "r²SCAN single point with a search for lower states in our DFT code, 5 runs (231 to 232 atoms): 146 to 848 s each on 16 vCPUs (AMD EPYC, Intel Xeon).", "r²SCAN rough single points on the proposed forms in our DFT code, 4 runs (232 atoms): 22 to 87 s each on 16 vCPUs (AMD EPYC).", "relaxations with a learned potential, and not DFT, 4 runs (232 atoms): 7 to 13 s each on one shared H100.", "HSE06 relaxation in our DFT code (231 atoms): 279 s on 16 vCPUs (AMD EPYC).", "HSE06 single point with a search for lower states in our DFT code (231 atoms): 31 s on one H200.", "HSE06 relaxation in our DFT code, 2 runs (232 atoms): 21 to 31 s each on one H100.", "HSE06 relaxation in our DFT code, 3 runs (232 to 463 atoms): 22 to 40 s each on one H200.", "HSE06 single point with a search for lower states in our DFT code (232 atoms): 36 s on one H100.", "HISS single point with a search for lower states in our DFT code, 2 runs (231 to 232 atoms): 47 to 48 s each on one H200.", "TASK single point with a search for lower states in our DFT code, 2 runs (231 to 232 atoms): 124 to 184 s each on 16 vCPUs (AMD EPYC)."]}